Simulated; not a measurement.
{"series": "Binding of S₂O₃²⁻, to give M(I) with 1 × thiosulfate, at a net charge of −1", "what_changes": "the element M", "about": "These values are gathered from the members' own records, and the series may have further members that aren't given here. A pair of members is compared in the methods that have both. The methods disagree on it if two put it in opposite orders, each by more than any stated margin, and it's otherwise too close to tell if one is within that margin. Signs are counted likewise. A percentage is null where the mean size is within the margin. Agreement between methods doesn't show that they're right.", "quantities": [{"quantity": "log₁₀ K of binding, with 12 outer waters", "methods_and_checks": ["Single points in def2-TZVPD and SMD water, with any CCSD(T) in a local approximation (DLPNO) and near its basis limit, on B3LYP-D4's structures and vibrations of the lowest forms that a learned potential proposed, at 25 °C. Any CCSD(T) has ωB97M-V's outer waters. All methods share their arrangements, which scatter by about 6 kJ/mol a solute, so small differences between members may be chance. Against 553 binding constants that were measured, or follow from measured constants, ωB97M-V's values with 12 outer waters were 2.5 powers of ten off on average (50% of their mean size), with a mean error of +1.8. The other methods' average misses were: PBE0-D3(BJ) 3.3, r²SCAN-D4 2.9, CCSD(T) 2.5 (on 131). Between like-charged cases that differ only in the ion or the ligand, the 2741 changes were off by 67% of their measured mean size, and 92% of the 1754 of a power of ten or more had the right sign. Within one oxidation state, the 2708 changes were off by 67% of their measured mean size, and 92% of the 1736 of a power of ten or more had the right sign. The check of ωB97M-V, whose marks were 2 powers of ten, 50% and 85%, was missed."], "members": [{"member": "Cu", "note": "[Cu(H₂O)₄]⁺ + S₂O₃²⁻ ⇌ [Cu(S₂O₃)(H₂O)₃]⁻ + H₂O.", "ωB97M-V": 10.4, "PBE0-D3(BJ)": 12.8, "r²SCAN-D4": 13.7, "CCSD(T)": 12.0}, {"member": "Ag", "note": "[Ag(H₂O)₄]⁺ + S₂O₃²⁻ ⇌ [Ag(S₂O₃)(H₂O)]⁻ + 3 H₂O. Its record lists a doubt.", "ωB97M-V": 5.6, "PBE0-D3(BJ)": 8.7, "r²SCAN-D4": 7.6}, {"member": "Au", "note": "[Au(H₂O)₂]⁺ + S₂O₃²⁻ ⇌ [Au(S₂O₃)(H₂O)]⁻ + H₂O.", "ωB97M-V": 18.3, "PBE0-D3(BJ)": 19.8, "r²SCAN-D4": 19.6, "CCSD(T)": 22.1}], "agreement": {"margin": 0.5, "all methods": {"on_each_member's_sign": {"agree": 3, "disagree": 0}, "on_each_pair's_order": {"agree": 3, "disagree": 0}}, "PBE0-D3(BJ) against ωB97M-V": {"on_each_member's_sign": {"agree": 3, "disagree": 0}, "on_each_pair's_order": {"agree": 3, "disagree": 0}, "mean_difference": 2.33, "mean_absolute_difference_as_percent_of_the_mean_size": 20.4, "mean_absolute_difference_in_changes_between_members_as_percent_of_their_mean_size": 12.6}, "r²SCAN-D4 against ωB97M-V": {"on_each_member's_sign": {"agree": 3, "disagree": 0}, "on_each_pair's_order": {"agree": 3, "disagree": 0}, "mean_difference": 2.2, "mean_absolute_difference_as_percent_of_the_mean_size": 19.2, "mean_absolute_difference_in_changes_between_members_as_percent_of_their_mean_size": 15.7}, "CCSD(T) against ωB97M-V": {"on_each_member's_sign": {"agree": 2, "disagree": 0}, "on_each_pair's_order": {"agree": 1, "disagree": 0}, "mean_difference": 2.7, "mean_absolute_difference_as_percent_of_the_mean_size": 18.8, "mean_absolute_difference_in_changes_between_members_as_percent_of_their_mean_size": 27.8}}}, {"quantity": "log₁₀ K of binding, with no outer waters", "methods_and_checks": ["Single points in def2-TZVPD and SMD water, with any CCSD(T) in a local approximation (DLPNO) and near its basis limit, on B3LYP-D4's structures and vibrations of the lowest forms that a learned potential proposed, at 25 °C. Each species' form was chosen by ωB97M-V, allowing for outer waters, and so needn't be its lowest without them, or in another method. Against 553 binding constants that were measured, or follow from measured constants, ωB97M-V's values with no outer waters were 9.3 powers of ten off on average (185% of their mean size), with a mean error of +9.3. The other methods' average misses were: PBE0-D3(BJ) 10.0, r²SCAN-D4 10.1, LC-ωPBE-D3(BJ) 10.4, CCSD(T) 9.1 (on 188). Between like-charged cases that differ only in the ion or the ligand, the 2741 changes were off by 121% of their measured mean size, and 93% of the 1754 of a power of ten or more had the right sign. Within one oxidation state, the 2708 changes were off by 120% of their measured mean size, and 93% of the 1736 of a power of ten or more had the right sign. The check of ωB97M-V, whose marks were 2 powers of ten, 50% and 85%, was missed."], "members": [{"member": "Cu", "note": "[Cu(H₂O)₄]⁺ + S₂O₃²⁻ ⇌ [Cu(S₂O₃)(H₂O)₃]⁻ + H₂O.", "ωB97M-V": 14.1, "PBE0-D3(BJ)": 16.4, "r²SCAN-D4": 18.8, "LC-ωPBE-D3(BJ)": 16.0, "CCSD(T)": 15.7}, {"member": "Ag", "note": "[Ag(H₂O)₅]⁺ + S₂O₃²⁻ ⇌ [Ag(S₂O₃)(H₂O)]⁻ + 4 H₂O. Its record lists a doubt.", "ωB97M-V": 15.8, "PBE0-D3(BJ)": 19.2, "r²SCAN-D4": 18.5, "LC-ωPBE-D3(BJ)": 18.5, "CCSD(T)": 20.4}, {"member": "Au", "note": "[Au(H₂O)₂]⁺ + S₂O₃²⁻ ⇌ [Au(S₂O₃)(H₂O)]⁻ + H₂O.", "ωB97M-V": 25.1, "PBE0-D3(BJ)": 28.4, "r²SCAN-D4": 29.4, "LC-ωPBE-D3(BJ)": 26.1, "CCSD(T)": 28.8}], "agreement": {"margin": 0.5, "all methods": {"on_each_member's_sign": {"agree": 3, "disagree": 0}, "on_each_pair's_order": {"agree": 2, "disagree": 0, "too_close_to_tell": 1}}, "PBE0-D3(BJ) against ωB97M-V": {"on_each_member's_sign": {"agree": 3, "disagree": 0}, "on_each_pair's_order": {"agree": 3, "disagree": 0}, "mean_difference": 3.0, "mean_absolute_difference_as_percent_of_the_mean_size": 16.4, "mean_absolute_difference_in_changes_between_members_as_percent_of_their_mean_size": 10.0}, "r²SCAN-D4 against ωB97M-V": {"on_each_member's_sign": {"agree": 3, "disagree": 0}, "on_each_pair's_order": {"agree": 2, "disagree": 0, "too_close_to_tell": 1}, "mean_difference": 3.9, "mean_absolute_difference_as_percent_of_the_mean_size": 21.3, "mean_absolute_difference_in_changes_between_members_as_percent_of_their_mean_size": 18.2}, "LC-ωPBE-D3(BJ) against ωB97M-V": {"on_each_member's_sign": {"agree": 3, "disagree": 0}, "on_each_pair's_order": {"agree": 3, "disagree": 0}, "mean_difference": 1.87, "mean_absolute_difference_as_percent_of_the_mean_size": 10.2, "mean_absolute_difference_in_changes_between_members_as_percent_of_their_mean_size": 15.5}, "CCSD(T) against ωB97M-V": {"on_each_member's_sign": {"agree": 3, "disagree": 0}, "on_each_pair's_order": {"agree": 3, "disagree": 0}, "mean_difference": 3.3, "mean_absolute_difference_as_percent_of_the_mean_size": 18.0, "mean_absolute_difference_in_changes_between_members_as_percent_of_their_mean_size": 27.3}}}, {"quantity": "the product's shortest bond from the centre to that ligand, in Å", "methods_and_checks": ["B3LYP-D4 in C-PCM water, with no outer waters. Each species' form was chosen by ωB97M-V, allowing for outer waters, and so needn't be its lowest without them, or in another method."], "members": [{"member": "Cu", "note": "In [Cu(S₂O₃)(H₂O)₃]⁻.", "B3LYP-D4": 2.216}, {"member": "Ag", "note": "In [Ag(S₂O₃)(H₂O)]⁻.", "B3LYP-D4": 2.357}, {"member": "Au", "note": "In [Au(S₂O₃)(H₂O)]⁻.", "B3LYP-D4": 2.272}]}]}